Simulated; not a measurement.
{"reaction": "SnMe3(CF3) → SnMe2(CF3) + Me", "what": "Loss of Me from trimethyl(trifluoromethyl)tin as a radical, in the gas", "ligands": {"Me": "methyl", "CF3": "trifluoromethyl"}, "about": "Each species is calculated as one uncharged molecule in vacuum, in its lowest form found, whatever its form in a real solid, liquid or vapour. Molecules are chosen to fill series, and some have never been made.", "series": ["Loss of Me from MMe3(CF3) as a radical, in the gas", "Loss of X from Sn(CF3)X3 as a radical, in the gas", "Loss of Me from SnMe3Z as a radical, in the gas"], "method": {"program": "The DFT code, in Gaussian basis sets, with all electrons and scalar relativity (X2C).", "structures": "Shapes, conformers and spins were searched with the learned potential OrbMol-v2. The lowest few of each spin were then relaxed in PBE0-D3(BJ), which also gave the harmonic vibrations. That used x2c-TZVPPall on C and H, and the energies' basis on other atoms.", "energies": "Single points on those structures, each with a search for lower electronic states, in x2c-TZVPPall (quadruple zeta from K on) with added diffuse functions, and with no counterpoise correction. Open shells are unrestricted, and so is a singlet where that lowers it. Each species has the spin that is lowest in ωB97M-V, which is the main method. ωB97M(2) is a double hybrid.", "CCSD(T)": "On restricted Hartree–Fock orbitals, in x2c-TZVPPall, plus MP2's change on going to x2c-QZVPPall with added diffuse functions. Hf to Hg instead have cc-pwCVTZ-PP and cc-pwCVQZ-PP, with core potentials. The valence is correlated, with any shells just under it, and the rest is frozen. It isn't extrapolated to a complete basis.", "thermal_terms": "An ideal gas at 1 bar, of rigid rotors with PBE0-D3(BJ)'s unscaled harmonic vibrations. The entropy of modes under about 100 cm⁻¹ is damped by Grimme's formula. Only one conformer counts, so entropies and free energies of floppy molecules are rough. All the methods share these terms, and the spin–orbit shift.", "charges_and_bond_orders": "Intrinsic charges and spin populations come from the DFT code's own form of intrinsic atomic orbitals, and bond orders are Wiberg–Mayer indices in similar orbitals.", "spin_orbit_coupling": "Its shift is that of self-consistent two-component PBE0, in a triple-zeta basis with spin–orbit core potentials on heavy atoms. A light degenerate radical has its first-order lowering instead, and a free F, Cl or Br atom has its hydride's shift plus that lowering (an atom's from the DFT code's built-in PBE atom)."}, "check_against_measurements": "On 36 measured main-group bond enthalpies (nearly all to H, halogens or alkyls, and none of them to Ga or In), ωB97M-V is off by a mean of 10 kJ/mol (3.1%), and passes the marks that were set beforehand. Its changes between like molecules are 18% off, and 40 of the 40 clear ones have the right sign. The other methods' mean errors are PBE0-D3(BJ) 4.7% on 39, r²SCAN-D4 5.4% on 39, ωB97M(2) 3.3%, CCSD(T) 3.3% on 38. Cases that the two ωB97M functionals were probably fitted to don't count for those.", "check_of_the_search": "Of 139 random reactions that were searched again, with 2.5 times the effort and other random starts, 0 of 263 species and 2 of 32 saddles came out over 4 kJ/mol lower. The largest fall in a barrier was 41 kJ/mol (13%). The reaction enthalpies moved by a mean of 0.1 kJ/mol (0.04%). That leaves out 1 whose repeat hadn't ended.", "products_less_reactants": {"enthalpy_at_298_K_kJ_per_mol": {"ωB97M-V": 295.9, "PBE0-D3(BJ)": 286.3, "r²SCAN-D4": 266.3, "ωB97M(2)": 300.7, "CCSD(T)": 296.6}, "agreement": "The 5 values agree on its sign. They span 34 kJ/mol, or 12% of ωB97M-V's.", "its_parts_kJ_per_mol": {"ωB97M-V electronic energy": 310.5, "spin–orbit shift": -0.3, "PBE0-D3(BJ) zero-point energy": -18.4, "heating to 298 K": 4.0}, "PBE0-D3(BJ)_entropy_at_298_K_J_per_mol_K": 165, "ωB97M-V_Gibbs_energy_at_1_bar_kJ_per_mol": {"298 K": 247, "500 K": 212, "700 K": 177}, "D3(BJ)_dispersion's_part_of_PBE0's_value_kJ_per_mol": 7.2}, "the_broken_bond_in_PBE0-D3(BJ)": {"ligand": "Me", "distances_Å": {"Sn–C": 2.138}, "bond_order": 0.89, "relaxed_force_constant_N_per_m": 218, "ligand's_intrinsic_charge_e": -0.26, "ligand's_Bader_charge_e": -0.36, "electronic_energy_to_part_the_unrelaxed_fragments_kJ_per_mol": 333, "their_relaxation_afterwards_kJ_per_mol": {"the rest": -1, "the ligand": -31}}, "ceilings_on_the_rate": {"method": "A rough ceiling, as no path was searched: the equilibrium constant, times the rate at which the two products would rejoin if every collision of hard spheres 5 Å across did so, and at most kT/h. A barrier to rejoining, a change of spin or the need to line up makes the real rate lower, perhaps by powers of ten. It's the forward rate alone, in the high-pressure limit, so a small molecule at a reactor's pressure can be far slower, and a surface far faster. The rates aren't checked against measurements, and an error of 10 kJ/mol changes one 8-fold at 300 °C. The methods share their entropies, whose error can be tenfold too, and isn't in the spread.", "200 °C": {"log10_of_the_rate_per_s": {"ωB97M-V": -13.9, "PBE0-D3(BJ)": -12.8, "r²SCAN-D4": -10.6, "ωB97M(2)": -14.4, "CCSD(T)": -14.0}, "spread_across_methods_in_powers_of_ten": 3.8, "in_ωB97M-V": {"set_by": "the products' parting", "ΔH_kJ_per_mol": 296, "log10_of_the_prefactor_of_exp(−ΔH/RT)_per_s": 18.8}}, "300 °C": {"log10_of_the_rate_per_s": {"ωB97M-V": -8.2, "PBE0-D3(BJ)": -7.3, "r²SCAN-D4": -5.5, "ωB97M(2)": -8.6, "CCSD(T)": -8.3}, "spread_across_methods_in_powers_of_ten": 3.1, "in_ωB97M-V": {"set_by": "the products' parting", "ΔH_kJ_per_mol": 295, "log10_of_the_prefactor_of_exp(−ΔH/RT)_per_s": 18.7}}, "400 °C": {"log10_of_the_rate_per_s": {"ωB97M-V": -4.2, "PBE0-D3(BJ)": -3.4, "r²SCAN-D4": -1.9, "ωB97M(2)": -4.6, "CCSD(T)": -4.2}, "spread_across_methods_in_powers_of_ten": 2.7, "in_ωB97M-V": {"set_by": "the products' parting", "ΔH_kJ_per_mol": 295, "log10_of_the_prefactor_of_exp(−ΔH/RT)_per_s": 18.7}}}, "species": [{"species": "SnMe3(CF3)", "name": "trimethyl(trifluoromethyl)tin", "formula": "C4H9F3Sn", "spin": "singlet", "starts_relaxed": {"by the learned potential": 16, "by DFT, until clearly higher": 2}, "in_PBE0-D3(BJ)": {"bonds_to_the_centre": [{"ligand": "Me", "count": 3, "distances_Å": {"Sn–C": 2.138}, "bond_order": 0.89, "relaxed_force_constant_N_per_m": 218, "ligand's_intrinsic_charge_e": -0.26}, {"ligand": "CF3", "count": 1, "distances_Å": {"Sn–C": 2.217}, "bond_order": 0.76, "relaxed_force_constant_N_per_m": 186, "ligand's_intrinsic_charge_e": -0.34}], "angles_degrees": {"C–Sn–C": [106, 113]}, "centre's_charge_e": {"intrinsic": 1.14, "Bader": 1.61}, "dipole_moment_D": 3.35, "highest_filled_level_eV": -8.15, "orbital_gap_eV": 7.65, "zero_point_energy_kJ_per_mol": 318.9, "entropy_at_298_K_J_per_mol_K": 462, "strongest_harmonic_infrared_bands_[cm⁻¹,km/mol]": [[545, 48], [729, 36], [792, 162], [1094, 398], [1170, 218]], "atoms_Å": "Sn 0.000 0.000 0.000; C -2.117 0.219 0.205; H -2.517 -0.587 0.818; H -2.595 0.190 -0.774; H -2.345 1.172 0.681; C 0.908 1.608 -1.078; H 1.991 1.493 -1.072; H 0.651 2.558 -0.612; H 0.558 1.614 -2.110; C 0.575 -1.924 -0.733; H 0.157 -2.704 -0.098; H 0.209 -2.063 -1.750; H 1.661 -2.011 -0.733; F 0.514 1.293 2.666; C 0.816 0.125 2.058; F 2.163 0.021 2.090; F 0.344 -0.852 2.864"}}, {"species": "SnMe2(CF3)", "name": "dimethyl(trifluoromethyl)tin", "formula": "C3H6F3Sn", "spin": "doublet", "⟨S²⟩_in_ωB97M-V": 0.752, "starts_relaxed": {"by the learned potential": 16, "by DFT, until clearly higher": 2}, "in_PBE0-D3(BJ)": {"bonds_to_the_centre": [{"ligand": "Me", "count": 2, "distances_Å": {"Sn–C": 2.156}, "bond_order": 0.92, "relaxed_force_constant_N_per_m": 196, "ligand's_intrinsic_charge_e": -0.24}, {"ligand": "CF3", "count": 1, "distances_Å": {"Sn–C": 2.236}, "bond_order": 0.78, "relaxed_force_constant_N_per_m": 170, "ligand's_intrinsic_charge_e": -0.32}], "angles_degrees": {"C–Sn–C": [104, 111]}, "centre's_charge_e": {"intrinsic": 0.81, "Bader": 1.17}, "centre's_intrinsic_spin_population": 0.8, "dipole_moment_D": 3.15, "highest_filled_level_eV": -6.13, "orbital_gap_eV": 2.95, "zero_point_energy_kJ_per_mol": 222.3, "entropy_at_298_K_J_per_mol_K": 432, "strongest_harmonic_infrared_bands_[cm⁻¹,km/mol]": [[752, 41], [789, 43], [1086, 201], [1110, 188], [1143, 303]], "atoms_Å": "Sn 0.000 0.000 0.000; C -1.805 -1.168 0.169; H -1.766 -1.789 1.062; H -1.929 -1.799 -0.709; H -2.646 -0.476 0.242; C 0.166 1.424 1.611; H 1.025 2.073 1.448; H 0.276 0.905 2.561; H -0.745 2.024 1.624; F -1.449 2.041 -1.652; C -0.347 1.269 -1.808; F 0.669 2.113 -2.070; F -0.547 0.550 -2.929"}}, {"species": "Me", "name": "methyl radical", "formula": "CH3", "smiles": "[CH3]", "spin": "doublet", "⟨S²⟩_in_ωB97M-V": 0.753}], "run_times": ["search over shapes, conformers and spins, with the learned potential OrbMol-v2, 3 runs (4 to 17 atoms): 14 to 94 s each on 4 vCPUs (AMD EPYC).", "PBE0-D3(BJ) relaxations and vibrations, in the DFT code, 2 runs (13 to 17 atoms): 211 to 337 s each on 8 vCPUs (AMD EPYC).", "single points in four functionals, with PBE0's charges and bond orders, in the DFT code, 2 runs (13 to 17 atoms): 70 to 123 s each on 8 vCPUs (AMD EPYC).", "PBE0-D3(BJ) relaxations and vibrations, in the DFT code (4 atoms): 14 s on 4 vCPUs (Intel Xeon).", "single points in four functionals, with PBE0's charges and bond orders, in the DFT code (4 atoms): 15 s on 4 vCPUs (AMD EPYC).", "PBE0 single points without and with spin–orbit coupling, in the DFT code (17 atoms): 16 s on 8 vCPUs (AMD EPYC).", "CCSD(T) in a triple-zeta basis, and MP2 in a quadruple-zeta one, in the DFT code, 2 runs (13 to 17 atoms): 421 to 965 s each on 16 vCPUs (AMD EPYC).", "PBE0 single points without and with spin–orbit coupling, in the DFT code, 2 runs (4 to 13 atoms): 3 to 42 s each on 4 vCPUs (AMD EPYC).", "CCSD(T) in a triple-zeta basis, and MP2 in a quadruple-zeta one, in the DFT code (4 atoms): 4 s on 4 vCPUs (AMD EPYC).", "PBE0-D3(BJ) single points of the two unrelaxed fragments, in the DFT code (13 atoms): 12 s on 4 vCPUs (AMD EPYC)."]}